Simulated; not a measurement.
{"formula": "Sr3Co4Si4", "space_group": "I-43m", "property": "magnetic ground state among collinear orders", "method": {"name": "r²SCAN", "program": "dft", "known_error": "On metals of V to Ni other than oxides and halides in our tests, it told rightly whether a magnet has a net moment or is an antiferromagnet in 82 of 96, made strong magnets' net moments 14% too large on average, and gave moments to 13 of 22 that have no magnetic order. Its competing phases and elements may have used any of our builds. Put on one zero, their energies agreed within 0.13 meV per atom in nine of ten, but about one magnetic run in fifty ended in another state."}, "notes": ["The moments are spins alone, and a site's is that within a sphere whose radius is about 0.4 of its atom's shortest bond.", "r²SCAN puts the magnetic metals Cr, Fe and Co too low in energy beside many of their compounds, so one that has been made can seem unstable, most of all where that element is among its competing phases.", "Plain r²SCAN's moments in the antiferromagnetic metals that we tested were about right where the measured ones are large, but 1 to 2 μB too high where those are about 2 μB or less. Plain r²SCAN also gives moments, small or large, to many metals that have no magnetic order."], "caution": "Some of these results are doubtful; see the notes after them.", "values": {"magnetic_order": "antiferromagnetic", "kind_of_order_is_decided_in_this_method": true, "net_moment_μB_per_formula_unit": 0.0, "site_moments_μB": {"Co": [0.92, -0.92]}, "list_of_orders": [{"order": "the ground state's order (spins opposed in all of the Co–Co pairs at 4.44 Å and none at 5.75 Å)", "energy_meV_per_magnetic_atom": -6.5}, {"order": "spins opposed in all of the Co–Co pairs at 4.44 Å and all at 5.75 Å (0.6 μB on only half of the Co)", "energy_meV_per_magnetic_atom": -2.9}, {"order": "no moments", "energy_meV_per_magnetic_atom": 0}]}, "structure": {"cell": {"a": 7.331}, "sites": [["Sr", "6b", 0, 0.5, 0.5], ["Co", "8c", 0.1306, 0.1306, 0.1306], ["Si", "8c", 0.3156, 0.3156, 0.3156]], "relaxed_in": "r²SCAN", "starting_structure": "a calculated one from the Alexandria database"}, "ground_state": {"method": "r²SCAN", "program": "dft", "energy_above_hull_meV_per_atom": 84}, "notes_on_the_results": {"notes": ["By their coarse meshes of k-points, the list's energies can be several meV off.", "Spins are parallel out to 2.71 Å, and opposed in all of the Co–Co pairs at 4.42 Å and in none at 5.74 Å. The spins form (100) layers 1.8 to 1.9 Å apart, two up and two down. DFT often gives a metal weak moments that the real one lacks, so this one's may not be real.", "This is the lowest state found from nine collinear starts. The list's distances and energies, per Co, are from rougher runs with fewer k-points, on the structure relaxed from parallel spins. With the two compared states relaxed and with the full k-points, this state lies 9.1 meV per Co below the state without moments."]}}